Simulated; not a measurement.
{"formula": "CaNi2Al5", "space_group": "Immm", "property": "Bader charges", "method": {"name": "r²SCAN, with Bader's analysis of the density", "program": "our DFT code", "known_error": "In our tests on over 100 crystals, our DFT code's and VASP's mean charges of an element differed by 0.01 e in the median, and by about 0.3 e at most, in perchlorates, where our DFT code's match a calculation with all the electrons."}, "notes": ["Sites are numbered by element in the order of the structure's list, and are given only where an element's atoms differ by 0.05 e or more.", "A Bader charge is not an oxidation state: in a salt it's usually smaller, and in an alloy it also counts how the atoms share the space.", "Our own script averages the atoms' charges, and gives any maximum of the density on a bond between two like atoms of a non-metal or metalloid to those atoms.", "Electrons between the atoms, as in an electride, count as an atom's unless the density has a maximum there."], "values": {"mean_charges_e": {"Ca": 1.39, "Ni": -3.67, "Al": 1.19}, "charges_of_unlike_sites_e": {"Al1": 1.36, "Al2": 1.15}, "mean_basin_volumes_Å3": {"Ca": 14.3, "Ni": 30.4, "Al": 11.6}}, "structure": {"cell": {"a": 3.928, "b": 7.077, "c": 9.575}, "sites": [["Ca", "2a", 0, 0, 0], ["Ni", "4j", 0.5, 0, 0.2625], ["Al", "2d", 0.5, 0, 0.5], ["Al", "8l", 0, 0.1894, 0.3391]], "relaxed_in": "r²SCAN", "starting_structure": "a calculated one, made by putting other elements into a structure from the Materials Project or the Crystallography Open Database and relaxing it with the learned potential PET-OMat"}, "ground_state": {"method": "r²SCAN", "program": "our DFT code", "energy_above_hull_meV_per_atom": 24, "magnetic_order": "none"}, "run_times": {"this_property": ["Our DFT code, r²SCAN single point with Bader charges (8 atoms, 720 k-points): 28 s on 4 vCPUs (AMD EPYC)."]}}